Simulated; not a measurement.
{"formula": "La4Cu3Bi8", "space_group": "P-4m2", "property": "electric field gradients and quadrupole couplings", "method": {"name": "r²SCAN+rVV10", "program": "dft", "known_error": "In our tests on 74 crystals, 83 quadrupole couplings of various elements lay typically 10% from the measured ones, and within 25% four times in five, though small ones can be far off."}, "notes": ["The gradients are for atoms at rest. Vzz is the tensor's principal value of largest size. A coupling is the size of eQVzz/h, for the isotope's tabulated quadrupole moment Q (Stone, IAEA, INDC(NDS)-0833, 2021, and for Bi arXiv:2503.19488). A site's number counts its element's sites in the structure's order. The gradients are calculated with harder PAW data than usual, which can change the gradients at elements other than Bi by about a tenth.", "Spin–orbit coupling is left out, which can move the gradients at and beside Bi. In our tests it moved some heavy elements' by next to nothing, and Bi's in Bi₂Se₃ by over half."], "caution": "Some of these results are doubtful; see the notes after them.", "structure": {"cell": {"a": 4.566, "c": 20.041}, "sites": [["La", "2g", 0, 0.5, 0.1203], ["La", "2g", 0, 0.5, 0.6133], ["Cu", "1a", 0, 0, 0], ["Cu", "1b", 0.5, 0.5, 0], ["Cu", "1c", 0.5, 0.5, 0.5], ["Bi", "2e", 0, 0, 0.2519], ["Bi", "2f", 0.5, 0.5, 0.2533], ["Bi", "2g", 0, 0.5, 0.4311], ["Bi", "2g", 0, 0.5, 0.9243]], "relaxed_in": "r²SCAN+rVV10", "starting_structure": "a calculated one from the Alexandria database"}, "values": {"sites": {"La1": {"Vzz_1e21_V_per_m2": -0.55, "asymmetry": 0.77, "isotope": "139La", "quadrupole_coupling_size_MHz": 2.75, "highest_NQR_line_MHz": 0.553}, "La2": {"Vzz_1e21_V_per_m2": 1.28, "asymmetry": 0.99, "isotope": "139La", "quadrupole_coupling_size_MHz": 6.39, "highest_NQR_line_MHz": 1.23}, "Cu1": {"Vzz_1e21_V_per_m2": 0.06, "asymmetry": 0.0, "isotope": "63Cu", "quadrupole_coupling_size_MHz": 0.316, "highest_NQR_line_MHz": 0.158}, "Cu2": {"Vzz_1e21_V_per_m2": 0.06, "asymmetry": 0.0, "isotope": "63Cu", "quadrupole_coupling_size_MHz": 0.308, "highest_NQR_line_MHz": 0.154}, "Cu3": {"Vzz_1e21_V_per_m2": 0.98, "asymmetry": 0.0, "isotope": "63Cu", "quadrupole_coupling_size_MHz": 5.24, "highest_NQR_line_MHz": 2.62}, "Bi1": {"Vzz_1e21_V_per_m2": -84.9, "asymmetry": 0.01, "Vzz_axis": "along c", "isotope": "209Bi", "quadrupole_coupling_size_MHz": 867, "highest_NQR_line_MHz": 144}, "Bi2": {"Vzz_1e21_V_per_m2": -83.9, "asymmetry": 0.01, "Vzz_axis": "along c", "isotope": "209Bi", "quadrupole_coupling_size_MHz": 856, "highest_NQR_line_MHz": 143}, "Bi3": {"Vzz_1e21_V_per_m2": 35.4, "asymmetry": 0.89, "Vzz_axis": "along c", "isotope": "209Bi", "quadrupole_coupling_size_MHz": 361, "highest_NQR_line_MHz": 56.1}, "Bi4": {"Vzz_1e21_V_per_m2": 22.0, "asymmetry": 0.05, "Vzz_axis": "along c", "isotope": "209Bi", "quadrupole_coupling_size_MHz": 225, "highest_NQR_line_MHz": 37.5}}}, "ground_state": {"method": "r²SCAN+rVV10", "program": "dft", "energy_above_hull_meV_per_atom": 13, "magnetic_order": "none"}, "notes_on_the_results": {"notes": ["At Bi3, a coarser mesh of k-points changes the gradient by 11%.", "At Bi4, a coarser mesh of k-points changes the gradient by 7%.", "By Löwdin's projections, Bi1's p orbital along the axis of Vzz holds 1.36 electrons, and the two across it 0.98 each on average; Bi2's p orbital along the axis of Vzz holds 1.36 electrons, and the two across it 0.98 each on average; Bi3's p orbital along the axis of Vzz holds 1.18 electrons, and the two across it 1.27 each on average. These counts move charge from anions to cations, so they compare only between sites with like neighbours, and to about 0.03 electron. In our tests such counts followed large changes of a gradient, but not always those of about 10%.", "At La1, La2, Cu1, Cu2 and Cu3, a coarser mesh of k-points may change the gradient by up to a quarter, or by 0.04 × 10²¹ V/m² where it is small.", "Where the asymmetry is near 1, Vzz's sign and axis say little."]}, "run_times": {"this_property": ["r²SCAN+rVV10 single point with electric field gradients, 2 runs (15 atoms, 800 eV cutoff): 1.8 min (256 k-points) and 2.7 min (484 k-points) on 16 vCPUs (AMD EPYC).", "r²SCAN+rVV10 single point (15 atoms, 256 k-points): 49 s on 16 vCPUs (AMD EPYC).", "Together these used 85 vCPU-minutes."]}}